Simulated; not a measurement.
{"formula": "Ba4Sn3O10", "space_group": "Cmce", "property": "electronic permittivity and Born charges", "method": {"name": "HSE06 perturbation theory, with the ions held, on the structure from r²SCAN", "program": "dft", "known_error": "In our tests of HSE06 on 19 crystals without moments, the electronic permittivity was typically 2% from the measured one, and at worst 35% too low."}, "notes": ["The indices and the reflectance, at normal incidence, hold well below the gap and above the vibrations, and the polarisability is by Clausius and Mossotti's relation. A single permittivity is a mean over directions, and the single index and the reflectance follow from the mean electronic permittivity. The principal indices are listed lowest first, and the birefringence is their spread.", "Tensors have x along a and y in the plane of a and b, and a Born tensor is that of the atom at its site's listed position, with a row for each direction of the field. An element's sites are numbered in the structure's order.", "The structure's stability wasn't tested in HSE06.", "The values leave out spin–orbit coupling.", "The remaining notes are on the crystal's structure and ground state.", "The gap in r²SCAN is typically 20 to 30% too narrow, by our tests."], "caution": "The crystal's structure or ground state is in some doubt; see the notes after the results.", "values": {"electronic_permittivity": 3.62, "refractive_index": 1.9, "principal_refractive_indices": [1.878, 1.895, 1.933], "birefringence": 0.056, "reflectance_below_the_gap": 0.097, "electronic_polarisability_Å3_per_formula_unit": 30.9, "electronic_permittivity_tensor": [[3.53, 0, 0], [0, 3.74, 0], [0, 0, 3.59]], "born_charges_e": [{"site": "Ba1", "mean": 2.77, "tensor": [[2.73, 0, 0], [0, 3.05, 0.04], [0, 0.16, 2.52]]}, {"site": "Ba2", "mean": 2.74, "tensor": [[2.65, 0, 0], [0, 3.03, 0.26], [0, 0.25, 2.54]]}, {"site": "Sn1", "mean": 3.56, "tensor": [[3.08, 0, 0], [0, 3.65, -0.4], [0, -0.78, 3.97]]}, {"site": "Sn2", "mean": 3.89, "tensor": [[3.85, 0, 0], [0, 3.72, -0.34], [0, -0.32, 4.09]]}, {"site": "O1", "mean": -2.33, "tensor": [[-2.69, 0, 0.75], [0, -1.76, 0], [0.77, 0, -2.56]]}, {"site": "O2", "mean": -2.24, "tensor": [[-1.82, 0, 0], [0, -2.49, -0.04], [0, 0.14, -2.41]]}, {"site": "O3", "mean": -2.23, "tensor": [[-1.91, 0, 0], [0, -3.03, 0.03], [0, 0.08, -1.74]]}, {"site": "O4", "mean": -2.19, "tensor": [[-2.18, -0.24, 0.02], [-0.2, -2.17, 0.16], [-0.02, 0.3, -2.22]]}]}, "structure": {"cell": {"a": 5.983, "b": 13.424, "c": 13.841}, "sites": [["Ba", "8f", 0, 0.032, 0.3573], ["Ba", "8f", 0, 0.2357, 0.114], ["Sn", "4a", 0, 0, 0], ["Sn", "8f", 0, 0.1353, 0.8452], ["O", "8e", 0.25, 0.3858, 0.25], ["O", "8f", 0, 0.0315, 0.1456], ["O", "8f", 0, 0.2181, 0.3362], ["O", "16g", 0.2271, 0.1116, 0.9622]], "relaxed_in": "r²SCAN", "starting_structure": "a calculated one from the Materials Project"}, "ground_state": {"method": "r²SCAN", "program": "dft", "energy_above_hull_meV_per_atom": 80, "magnetic_order": "none"}, "notes_on_the_results": {"notes": ["The remaining notes are on the crystal's structure and ground state.", "The crystal lies 80 meV per atom above another structure of this formula, one from the Materials Project in space group I4/mmm."]}, "run_times": {"this_property": ["HSE06 single point (34 atoms, 12 k-points): 80 s on 16 vCPUs (Intel Xeon).", "HSE06 DFPT permittivity and Born charges with their ground state (34 atoms, 12 k-points): 20 min on 32 vCPUs (Intel Xeon).", "Together these used 11 vCPU-hours."]}}